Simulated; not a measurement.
{"formula": "Ca2MoO4", "space_group": "Pbca", "property": "surface energy and band edges", "of": {"face": "(1 0 0)", "termination": "O, with O at 0.61 Å and Ca2Mo at 1.10 Å beneath it as cut"}, "method": {"name": "r²SCAN+U (U = 2.7 eV on Mo) on a slab", "program": "dft", "known_error": "Magnets with a gap are untested, and on ten faces of other crystals ionisation energies were on average 0.8 eV too low in r²SCAN and 0.4 eV off in HSE06, and up to 1.7 and 1.1 too low. No slab in those tests had a U."}, "notes": ["The slab was started in the crystal's magnetic order, and no other was tried at the face.", "The moments are sizes, for each element's outermost atoms, however deep those lie. Each is within a sphere whose radius is about 0.4 of its atom's shortest bond, so a change in that bond at the face changes the value by that alone.", "The cut breaks 12.1 Ca–O (2.32 to 2.58 Å) and 6.0 Mo–O (2.11 Å) bonds per nm², for the two new faces together.", "In the slab's middle, the orbitals that have a U started from the crystal's own filling. Near its faces they went on from a thinner slab's, which had started from that too. The free atoms were slightly shaken. The outer ions' other fillings weren't searched, and one may lie lower.", "The slab is bare and stoichiometric. A learned potential (PET-OMat) chose its cut and starting positions, from which r²SCAN+U relaxed it, with its middle held. A reconstruction may have been missed.", "The remaining notes are on the crystal's structure and ground state.", "The gap in r²SCAN+U may be too narrow, but a U on Mo or W can also open a gap in a crystal that is really a metal.", "r²SCAN+U can choose the wrong magnetic order, or give one to a crystal that really has none."], "values": {"surface_energy_J_per_m2": 1.17, "ionisation_energy_eV": 4.13, "electron_affinity_eV": 2.55, "gap_at_face_eV": 1.58, "tensile_surface_stress_averaged_over_directions_N_per_m": 0.0, "outer_atoms_move_out_from_slab_middle_A": {"O": -0.13}, "moment_within_spheres_of_topmost_atoms_μB": {"Mo": 0.88}, "their_moment_within_spheres_in_the_crystal_μB": {"Mo": 1.06}}, "structure": {"cell": {"a": 5.575, "b": 5.692, "c": 11.647}, "sites": [["Ca", "8c", 0.0089, 0.0553, 0.35], ["Mo", "4a", 0, 0, 0], ["O", "8c", 0.0875, 0.0356, 0.8334], ["O", "8c", 0.1971, 0.2103, 0.5333]], "relaxed_in": "r²SCAN+U (U = 2.7 eV on Mo)", "starting_structure": "a calculated one from the Alexandria database", "slab": {"atoms": 84, "thickness_A": 16.7, "surface_cell": {"a": 5.69, "b": 11.65, "gamma": 90.0}}}, "ground_state": {"method": "r²SCAN+U", "program": "dft", "energy_above_hull_meV_per_atom": 22, "magnetic_order": "antiferromagnetic"}, "notes_on_the_results": {"notes": ["A calculation of the band edges in HSE06 failed."]}, "run_times": {"this_property": ["The learned potential PET-OMat, first guess at the structure, which DFT may not use (28 atoms): 9 s on 4 vCPUs (AMD EPYC).", "The learned potential PET-OMat, screening and relaxations of candidate slabs, 4 runs: from 88 s (at most 96 atoms, 1 face) to 8.6 min (at most 200 atoms, 5 faces) on 16 vCPUs, summing to 18 min.", "r²SCAN+U relaxation in a fixed cell (28 atoms, 9 k-points, spin-polarised, cell with vacuum, 7 steps): 1.8 min on 4 vCPUs (Intel Xeon).", "r²SCAN+U relaxation in a fixed cell, 8 runs (spin-polarised): from 46 s (28 atoms, 40 k-points, 6 steps) to 3.6 min (56 atoms, 6 k-points, cell with vacuum, 9 steps) on 16 vCPUs, summing to 15 min.", "r²SCAN+U single point, 4 runs (28 atoms, spin-polarised): from 93 s (40 k-points) to 1.8 min (16 k-points, cell with vacuum) on 4 vCPUs (Intel Xeon), summing to 6.5 min.", "r²SCAN+U single point, 7 runs (spin-polarised, cell with vacuum): from 16 s (28 atoms, 9 k-points) to 2.0 min (84 atoms, 8 k-points) on 16 vCPUs (AMD EPYC), summing to 7.2 min.", "r²SCAN+U single point (56 atoms, 8 k-points, spin-polarised, cell with vacuum): 5 s on one H100 GPU.", "r²SCAN+U single point with band energies, 3 runs (spin-polarised, cell with vacuum): from 3.2 min (56 atoms, 16 k-points, bands at 38 k-points) to 4.9 min (84 atoms, 8 k-points, bands at 22 k-points) on 16 vCPUs (AMD EPYC), summing to 12 min.", "r²SCAN+U single point with band energies (28 atoms, 18 k-points, bands at 1 k-point, spin-polarised): 27 s on 4 vCPUs (AMD EPYC).", "HSE06 single point with band energies, 2 runs (28 atoms, 18 k-points, bands at 3 k-points, spin-polarised): 74 to 81 s each on 16 vCPUs (AMD EPYC).", "PBEsol+U single point, 2 runs (28 atoms, 8 k-points, spin-polarised): 16 to 24 s each on 4 vCPUs.", "PBEsol+U search for the lowest filling of the orbitals (28 atoms, 8 k-points, spin-polarised, light settings): 89 s on 4 vCPUs (AMD EPYC).", "HSE06 single point (28 atoms, 9 k-points, spin-polarised, cell with vacuum): 21 min on 16 vCPUs (AMD EPYC).", "HSE06 single point, unfinished, 2 runs (56 atoms, 6 k-points, spin-polarised, cell with vacuum): 10 h each on 16 vCPUs (AMD EPYC).", "Together these used 341 vCPU-hours and 5 s of an H100.", "These runs were for 3 cuts of its faces together."]}}